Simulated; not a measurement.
{"formula": "In4Se3", "space_group": "Pnnm", "property": "relaxed structure and ground state", "method": {"name": "rVV10", "program": "VASP 6.6.1", "in_general": "The crystal is relaxed with density functional theory in VASP, a plane-wave PAW code, using rVV10, a nonlocal van der Waals functional, with spin. DFT starts from a learned potential's guess (PET-MAD or PET-OMat) where that lies near the starting structure, and from the starting structure too where the guess goes far. A few collinear magnetic orders are tried wherever a moment survives, and the relaxation keeps the starting symmetry unless such an order lowers it. All this is at 0 K, for perfectly ordered crystals, without zero-point energy, spin–orbit coupling or a Hubbard U. VASP gives the energies, forces and stresses, and our own optimiser moves the atoms and the cell, with the stress corrected for the finite cutoff."}, "values": {"volume_Å3_per_atom": 29.48, "density_g_per_cm3": 5.6, "formation_energy_eV_per_atom": -0.432, "band_gap_eV": 0.0, "magnetic_order": "none"}, "structure": {"cell": {"a": 12.591, "b": 15.584, "c": 4.206}, "sites": [["In", "4g", 0.0217, 0.1843, 0], ["In", "4g", 0.1054, 0.4249, 0], ["In", "4g", 0.1451, 0.0322, 0], ["In", "4g", 0.1647, 0.711, 0], ["Se", "4g", 0.3465, 0.4232, 0], ["Se", "4g", 0.3509, 0.096, 0], ["Se", "4g", 0.366, 0.7711, 0]], "relaxed_in": "rVV10", "starting_structure": "a calculated one from the Materials Project", "before_relaxation": {"space_group": "Pnnm", "cell": {"a": 12.485, "b": 15.579, "c": 4.115}, "sites": [["In", "4g", 0.0263, 0.188, 0], ["In", "4g", 0.1069, 0.4247, 0], ["In", "4g", 0.1439, 0.0361, 0], ["In", "4g", 0.1603, 0.7108, 0], ["Se", "4g", 0.343, 0.4293, 0], ["Se", "4g", 0.3472, 0.0988, 0], ["Se", "4g", 0.3599, 0.7705, 0]]}}, "notes_on_the_results": {"notes": ["Relaxed In₄Se₃: space group Pnnm, 28 atoms in the primitive cell, 29.48 Å³ per atom, 5.60 g/cm³", "Neighbours: In1 has 2 In at 2.83 and 2.86 Å and 4 Se (2 at 2.87 and 2 at 3.48 Å) [InSe₄, flat, with angles of 74, 94, 96 and 169°]. In2 has 5 Se (1 at 3.04, 2 at 3.21 and 2 at 3.44 Å) and 1 In at 3.54 Å [2 more Se at 3.85 Å]. In3 and In4 have 3 Se at 2.70 to 2.77 Å and 1 In at 2.83 to 2.86 Å [InSe₃, with angles of 99, 101, 102 and 107°]. Se1 has 5 In (2 at 2.71, 1 at 3.04 and 2 at 3.48 Å, the nearest two 102° apart). Se2 has 5 In (3 at 2.77 and 2 at 3.44 Å). Se3 has 5 In (1 at 2.70, 2 at 2.87 and 2 at 3.21 Å).", "Formation energy: −0.432 eV per atom, from fcc In (space group Fm-3m, not its usual form) and trigonal Se (space group P3_121).", "Magnetism: no moments survive from a start with parallel spins.", "Band gap (rVV10): none, or under 0.05 eV, as the valence and conduction bands touch or nearly do. They are at most 0.04 eV apart, and the search goes no further. The density of states at the Fermi level, averaged over about 0.1 eV, is under 0.02 per eV per atom."]}, "run_times": {"this_calculation": ["VASP, rVV10 single point (28 atoms, 6 k-points, spin-polarised, light settings): 2.7 min on 32 vCPUs (Intel Xeon).", "The learned potential PET-OMat, finite-difference Hessian to precondition DFT's relaxation, 2 runs (28 atoms): 11 to 12 s each on 4 vCPUs (AMD EPYC).", "VASP, rVV10 relaxation, 2 runs (28 atoms): 11 min (24 k-points, 3 steps) and 20 min (12 k-points, 5 steps) on 32 vCPUs.", "VASP, rVV10 single point with band energies (28 atoms, 24 k-points, bands at 232 k-points): 71 min on 32 vCPUs (AMD EPYC).", "Together these used 56 vCPU-hours."]}}